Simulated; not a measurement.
{"formula": "Sr2Ga2S5", "space_group": "Pbca", "property": "surface energy and band edges", "of": {"face": "(0 1 0)", "termination": "S, with S at 0.17 Å and 2 Sr at 0.30 Å beneath it as cut"}, "method": {"name": "r²SCAN on a slab, with HSE06 for the band edges that are marked so", "program": "dft", "known_error": "In our tests on ten faces, ionisation energies were on average 0.4 eV off in HSE06 and 0.8 in r²SCAN, and up to 1.1 and 1.7 too low (MgO), and seven faces' affinities 0.3 and 0.4 eV off on average, and up to 0.9 and 1.2; the surface energy is untested."}, "notes": ["The band edges are the crystal's own, and leave out the face's states in the gap.", "The slab is bare and stoichiometric. A learned potential (PET-OMat) chose its cut and starting positions, from which r²SCAN relaxed it, with its middle held. A reconstruction may have been missed.", "The remaining notes are on the crystal's structure and ground state.", "The gap in r²SCAN is typically 20 to 30% too narrow, by our tests."], "values": {"surface_energy_J_per_m2": 0.79, "ionisation_energy_eV": 5.25, "electron_affinity_eV": 2.09, "ionisation_energy_hse06_eV": 5.67, "electron_affinity_hse06_eV": 1.94, "gap_at_face_eV": 2.26, "filled_surface_states_above_valence_top_eV": 0.73, "empty_surface_states_below_conduction_bottom_eV": 0.17, "tensile_surface_stress_averaged_over_directions_N_per_m": -0.3, "outer_atoms_move_out_from_slab_middle_A": {"S": 0.11}}, "structure": {"cell": {"a": 11.202, "b": 12.569, "c": 12.065}, "sites": [["Sr", "8c", -0.0005, 0.1972, 0.0236], ["Sr", "8c", 0.2478, 0.191, 0.7455], ["Ga", "8c", 0.06, 0.5485, 0.2039], ["Ga", "8c", 0.2245, 0.0273, 0.4633], ["S", "8c", 0.0067, 0.7181, 0.2235], ["S", "8c", 0.0709, 0.5635, 0.8834], ["S", "8c", 0.0964, 0.0243, 0.8788], ["S", "8c", 0.2355, 0.2045, 0.4851], ["S", "8c", 0.2484, 0.0396, 0.1375]], "relaxed_in": "r²SCAN", "starting_structure": "a measured one from the Crystallography Open Database", "slab": {"atoms": 144, "thickness_A": 25.1, "surface_cell": {"a": 11.2, "b": 12.06, "gamma": 90.0}}}, "ground_state": {"method": "r²SCAN", "program": "dft", "energy_above_hull_meV_per_atom": 7, "magnetic_order": "none"}, "notes_on_the_results": {"notes": ["The cut breaks 17.8 Sr–S (2.96 to 3.31 Å) bonds per nm², besides 3.0 Sr–S (3.63 Å) contacts, for the two new faces together."]}, "run_times": {"this_property": ["The learned potential PET-OMat, first guess at the structure, which DFT may not use (72 atoms): 16 s on 4 vCPUs (AMD EPYC).", "The learned potential PET-OMat, screening and relaxations of candidate slabs, 4 runs: from 1.7 min (at most 128 atoms, 1 face) to 12 min (at most 200 atoms, 9 faces) on 16 vCPUs (AMD EPYC), summing to 19 min.", "r²SCAN relaxation in a fixed cell (72 atoms, 4 k-points, cell with vacuum, 5 steps): 3.8 min on 4 vCPUs (Intel Xeon 6975P-C).", "r²SCAN relaxation in a fixed cell, 11 runs (4 k-points, cell with vacuum): from 64 s (72 atoms, 5 steps) to 5.0 min (144 atoms, 7 steps) on 16 vCPUs (Intel Xeon), summing to 31 min.", "r²SCAN single point, 4 runs (72 atoms): from 37 s (1 k-point, cell with vacuum) to 2.2 min (12 k-points) on 4 vCPUs, summing to 4.8 min.", "r²SCAN single point, 17 runs: from 26 s (72 atoms, 2 k-points, cell with vacuum) to 3.6 min (144 atoms, 4 k-points, cell with vacuum) on 16 vCPUs (Intel Xeon), summing to 21 min.", "r²SCAN single point with band energies, 7 runs (4 k-points): from 48 s (72 atoms, bands at 1 k-point) to 12 min (144 atoms, bands at 12 k-points, cell with vacuum) on 16 vCPUs, summing to 53 min.", "HSE06 single point (72 atoms, 2 k-points): 27 s on 32 vCPUs (AMD EPYC).", "HSE06 single point, 6 runs (72 atoms, cell with vacuum): from 68 s (1 k-point) to 2.8 min (2 k-points) on 16 vCPUs (Intel Xeon), summing to 13 min.", "Together these used 37 vCPU-hours.", "These runs were for 6 cuts of its faces together."]}}